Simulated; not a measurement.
{"formula": "BaIn2O4", "space_group": "P2_1/m", "property": "point defect", "of": {"defect": "Ni on In's site", "site": ["In", "2e", 0.8442, 0.25, 0.8883]}, "method": {"name": "HSE06 supercell at one k-point, with the atoms held where r²SCAN left them after a search in PBEsol, and corrected for its size", "program": "VASP 6.6.1, with our DFT code for the band gap and the permittivities, and pydefect 0.10.1 for the correction", "known_error": "Twelve levels of V to Ni in five semiconductors, none an oxide or halide, lay 0.2 eV too near the valence band on average and up to 0.75."}, "notes": ["VASP then ran HSE06 on five of the defect's structures and on the perfect cell, with the atoms held. Those are the states that were stable in r²SCAN or might become so, with any other spin that lay lowest in PBEsol but that neither of the two could hold, and the hybrid hasn't tested any other charge. The valence-band top is the perfect cell's highest level, moved by r²SCAN's step from its k-point to the true top, and the gap of 3.7 eV is HSE06's by our DFT code.", "Where Ni has a partly filled d or f shell, its levels are less sure, since its structures and spins come from semilocal functionals, and a hybrid too can misplace such a shell.", "Only the nearest neighbours are listed, so longer bonds may be left out.", "The remaining notes are on the crystal's structure and ground state.", "The gap in r²SCAN is typically 20 to 30% too narrow, by our tests."], "caution": "Some of these results are doubtful; see the notes after them.", "values": {"host_band_gap_eV": 3.7, "stable_charges": [1, 0, -1], "transition_levels": [{"charges": "+1/0", "above_valence_band_eV": 0.85, "below_conduction_band_eV": 2.85}, {"charges": "0/-1", "above_valence_band_eV": 1.65, "below_conduction_band_eV": 2.06}]}, "structure": {"cell": {"a": 6.379, "b": 4.352, "c": 8.09, "beta": 101.19}, "sites": [["Ba", "2e", 0.2315, 0.25, 0.4267], ["In", "2e", 0.3457, 0.25, 0.8684], ["In", "2e", 0.8442, 0.25, 0.8883], ["O", "2e", 0.0396, 0.25, 0.6946], ["O", "2e", 0.1454, 0.25, 0.0702], ["O", "2e", 0.5593, 0.25, 0.6895], ["O", "2e", 0.6376, 0.25, 0.0693]], "relaxed_in": "r²SCAN", "starting_structure": "a calculated one from the Open Quantum Materials Database"}, "ground_state": {"method": "r²SCAN", "program": "our DFT code", "energy_above_hull_meV_per_atom": 0, "magnetic_order": "none"}, "notes_on_the_results": {"notes": ["Charges from +3 to −3 were calculated, in a supercell of 70 atoms whose images lie 10.2 Å apart. There, at one mean-value k-point, away from Γ, VASP relaxed 34 defect structures with PBEsol, and then, with r²SCAN, the best at each charge that the defect held. A relaxation stops, often at its first step in the second functional, once it is predicted to gain under 4 meV more in the first or 8 meV in the second, and that gain is counted. One that runs out of steps may have up to 50 meV left. The size correction (after Kumagai and Oba) uses a static permittivity of 10.5 to 13.6 by axis. Of two sites it is on the one that is lowest at a charge of −1, by 1.05 eV in PBEsol. Its other charges were started only there, and on another site its levels may differ.", "As the Fermi level rises through the gap, the defect's charge goes from +1 to 0, then −1. (+1/0) lies 0.85 eV above the valence-band top and 2.85 eV below the conduction-band bottom. (0/−1) lies 1.65 eV above the valence-band top and 2.06 eV below the conduction-band bottom.", "Counting from the valence-band top, the study from r²SCAN's energies, in the same gap, has (+1/0) at 1.45 eV; (0/−1) at 2.17 eV.", "At a charge of −1, with two unpaired electrons and 86% of the atoms' spin on one Ni, it has 6 O at 2.05 to 2.17 Å, where In had 6 O at 2.15 to 2.20 Å. At a charge of 0, with one unpaired electron and 77% of the atoms' spin on one Ni, it has 6 O at 1.91 to 2.19 Å, where In had 6 O at 2.15 to 2.20 Å. At a charge of +1, it has 6 O at 1.89 to 1.98 Å, where In had 6 O at 2.15 to 2.20 Å.", "In HSE06 some of the charge is in a band at a charge of −3, so that state is left out.", "At a charge of +3, HSE06 leaves a force of 1.1 eV/Å, net of any in the perfect cell, on an atom of a localised state that misses being stable by 0.20 eV, so that state might gain up to some tenths of an eV by relaxing.", "HSE06 often makes so wide a gap too narrow, by a few tenths of an eV or, in the widest, by over 2 eV, so levels may lie further from one edge or both than is given, and one just inside the true gap may be missed."]}, "run_times": {"this_property": ["Our DFT code, r²SCAN single point (14 atoms, 48 k-points): 9 s on 4 vCPUs (AMD EPYC).", "Our DFT code, HSE06 single point with band energies (14 atoms, 50 k-points, bands at 1 k-point): 73 s on 16 vCPUs (AMD EPYC).", "Our DFT code, r²SCAN single point with band energies (14 atoms, 80 k-points, bands at 4 k-points): 11 s on 4 vCPUs (AMD EPYC).", "Our DFT code, r²SCAN DFPT Γ-point phonons, permittivity and Born charges with their ground state (14 atoms, 72 k-points, further k-points of its own for the field's response): 38 s on 16 vCPUs (AMD EPYC).", "pydefect, finite-size charge corrections, 42 runs: 2 to 3 s each on 4 vCPUs (AMD EPYC), summing to 1.7 min.", "Its runs, timed or not, include those on the perfect crystal, and the semilocal search for the defect's structures."]}}